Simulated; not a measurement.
{"formula": "Mg30NiTiO32", "space_group": "P4/mmm", "property": "relaxed structure and formation energy", "method": {"name": "r²SCAN+U (U = 2.4 eV on Ni and 1.4 eV on Ti)", "program": "dft", "known_error": "On oxides and halides with a U in our tests, it missed measured formation enthalpies by 0.03 eV per atom and volumes by 1% on average. Its competing phases and elements may have used any of our builds. Put on one zero, their energies agreed within 0.13 meV per atom in nine of ten, but about one magnetic run in fifty ended in another state."}, "notes": ["A learned potential took the relaxation's first steps, and DFT finished it. No distortion of lower symmetry was looked for, except any that an order of spins or orbitals brings, so the crystal may be unstable against one.", "The hull is built from a list of measured and predicted phases of these elements, in the same method. Most of those were relaxed by a learned potential and then loosely by DFT, which in a few left the potential's cell as it was.", "The energies of the metals with a U, and of O₂, F₂ and Cl₂, each have a shift that is fitted to measured formation enthalpies.", "A label such as Mg1 counts that element's sites, in the structure's order.", "The formation energy is relative to hcp Mg, Ni's fitted energy, Ti's fitted energy and O₂'s fitted energy.", "In our tests on oxides, the gap in r²SCAN with a U missed measured ones by 0.5 eV on average, and was about as often too wide as too narrow.", "r²SCAN+U can choose the wrong magnetic order, or give one to a crystal that really has none."], "caution": "Some of these results are doubtful; see the notes after them.", "structure": {"cell": {"a": 8.411, "c": 8.478}, "sites": [["Mg", "1a", 0, 0, 0], ["Mg", "1b", 0, 0, 0.5], ["Mg", "2e", 0, 0.5, 0.5], ["Mg", "2f", 0, 0.5, 0], ["Mg", "4j", 0.2518, 0.2518, 0], ["Mg", "4k", 0.2487, 0.2487, 0.5], ["Mg", "8s", 0.2501, 0, 0.2491], ["Mg", "8t", 0.2493, 0.5, 0.2453], ["Ni", "1c", 0.5, 0.5, 0], ["Ti", "1d", 0.5, 0.5, 0.5], ["O", "2g", 0, 0, 0.2505], ["O", "2h", 0.5, 0.5, 0.2725], ["O", "4i", 0, 0.5, 0.2512], ["O", "4l", 0.2492, 0, 0], ["O", "4m", 0.2497, 0, 0.5], ["O", "4n", 0.2426, 0.5, 0], ["O", "4o", 0.2477, 0.5, 0.5], ["O", "8r", 0.2508, 0.2508, 0.2501]], "relaxed_in": "r²SCAN+U (U = 2.4 eV on Ni and 1.4 eV on Ti)", "before_relaxation": {"source": "a calculated one from the Materials Project", "space_group": "P4/mmm", "cell": {"a": 8.505, "c": 8.564}, "sites": [["Mg", "1a", 0, 0, 0], ["Mg", "1b", 0, 0, 0.5], ["Mg", "2e", 0, 0.5, 0.5], ["Mg", "2f", 0, 0.5, 0], ["Mg", "4j", 0.2519, 0.2519, 0], ["Mg", "4k", 0.2491, 0.2491, 0.5], ["Mg", "8s", 0.2502, 0, 0.2491], ["Mg", "8t", 0.2494, 0.5, 0.2454], ["Ni", "1c", 0.5, 0.5, 0], ["Ti", "1d", 0.5, 0.5, 0.5], ["O", "2g", 0, 0, 0.2504], ["O", "2h", 0.5, 0.5, 0.2731], ["O", "4i", 0, 0.5, 0.2511], ["O", "4l", 0.2493, 0, 0], ["O", "4m", 0.2499, 0, 0.5], ["O", "4n", 0.2427, 0.5, 0], ["O", "4o", 0.2482, 0.5, 0.5], ["O", "8r", 0.251, 0.251, 0.2502]]}}, "values": {"formation_energy_eV_per_atom": -2.966, "energy_above_hull_meV_per_atom": 49, "band_gap_eV": 0.99, "density_g_per_cm3": 3.73, "volume_Å3_per_atom": 9.37, "magnetic_order": "ferrimagnetic", "kind_of_order_is_decided_in_this_method": true, "net_moment_μB_per_formula_unit": 0.0, "dimensions_of_bonding": 3, "is_polar": false, "nearest_neighbours_Å": {"Ti–O": 1.93, "Mg–O": 2.04, "Ni–O": 2.16}, "neighbours": {"Mg1, Mg2, Mg3, Mg4, Mg5, Mg6, Mg7 and Mg8": "6 O at 2.04 to 2.16 Å [MgO₆ octahedron, angles 84 to 98°]", "Ni": "6 O (4 at 2.16 and 2 at 2.31 Å) [NiO₆ octahedron]", "Ti": "6 O (2 at 1.93 and 4 at 2.12 Å) [TiO₆ octahedron, uneven bonds]", "O1, O3, O4, O5 and O8": "6 Mg at 2.09 to 2.13 Å", "O2": "1 Ti at 1.93 Å, 4 Mg at 2.12 Å and 1 Ni at 2.31 Å", "O6": "5 Mg (1 at 2.04, 2 at 2.08 and 2 at 2.09 Å) and 1 Ni at 2.16 Å", "O7": "5 Mg (1 at 2.08, 2 at 2.11 and 2 at 2.16 Å) and 1 Ti at 2.12 Å"}, "shortest_distances_of_other_pairs_Å": {"Mg–Mg": 2.95, "Mg–Ni": 2.95, "Mg–Ti": 2.99}, "lowest_mixture_of_other_formulas": [{"formula": "MgO", "space_group": "Fm-3m", "share_of_atoms": 0.906, "formation_energy_eV_per_atom": -3.047, "structure_is_from": "the Materials Project"}, {"formula": "MgTiO3", "space_group": "R-3", "share_of_atoms": 0.078, "formation_energy_eV_per_atom": -3.251, "structure_is_from": "the Materials Project"}, {"formula": "Ni", "share_of_atoms": 0.016}], "energy_above_that_mixture_meV_per_atom": 49}, "notes_on_the_results": {"notes": ["Through its 6 O, each Mg shares edges with 10 to 12 Mg, 0 to 1 Ni and 0 to 1 Ti, and corners with 4 to 6 Mg (Mg–O–Mg 168 to 180°), 0 to 2 Ni and 0 to 2 Ti. Through its 6 O, Ni shares edges with 12 Mg, and corners with 4 Mg and 2 Ti. Through its 6 O, Ti shares edges with 12 Mg, and corners with 4 Mg and 2 Ni.", "No other structure of this formula was found to lie lower.", "The lowest calculated mixture of competing phases rests on the fitted energy of Ni, with which that metal's compounds are usually off by 0.1 eV for each of its atoms, and seldom by over 0.3. Alloys and other metal-rich compounds of Ni are left out in r²SCAN+U, and one of them might lower the mixture.", "Occupations of the d shells' natural orbitals, out of 1 for each spin, with U = 2.4 eV on Ni and 1.4 eV on Ti: Ni, majority 1.00, 0.99 × 2, 0.98 × 2 and minority 0.99, 0.97 × 3, 0.08; Ti, majority 0.99, 0.28, 0.19, 0.14 × 2 and minority 0.24, 0.18, 0.12 × 2, 0.08.", "The electrons with a U may settle in several states, and this is the lowest that a search found in this cell.", "Whether the band gap is direct is left open, since the calculated cell is nearly 32 copies of a smaller one, whose bands it folds together."]}, "run_times": {"relaxation_and_ground_state": ["The learned potential PET-OMat, first guess at the structure, which DFT may not use (64 atoms): 10 s on 4 vCPUs (Intel Xeon).", "r²SCAN+U single point, 15 runs: from 22 s (64 atoms, 3×3×3 k-mesh, spin-polarised, light settings) to 2.0 min (128 atoms, 8 k-points, spin-polarised, light settings) on 4 vCPUs, summing to 16 min.", "r²SCAN+U single point, 5 runs (spin-polarised): from 13 s (64 atoms, 3×3×3 k-mesh, light settings) to 1.8 min (128 atoms, 48 k-points) on 16 vCPUs (AMD EPYC), summing to 3.5 min.", "r²SCAN+U search for the lowest filling of the orbitals (64 atoms, 4 k-points, spin-polarised, light settings): 83 s on 16 vCPUs (Intel Xeon 6975P-C).", "r²SCAN+U search for the lowest filling of the orbitals (64 atoms, 4 k-points, spin-polarised, light settings): 66 s on 4 vCPUs (Intel Xeon Platinum 8488C).", "r²SCAN+U relaxation (64 atoms, 3×3×3 k-mesh, spin-polarised, 5 steps): 46 s on 16 vCPUs (AMD EPYC).", "r²SCAN+U single point with band energies, 2 runs (64 atoms, 96 k-points, spin-polarised): 38 s (bands at 23 k-points) and 96 s (bands at 47 k-points) on 16 vCPUs (AMD EPYC).", "Together these used 3.2 vCPU-hours."]}}